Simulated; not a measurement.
{"formula": "YSnF7", "space_group": "P2_1", "property": "quasiparticle band gap", "method": {"name": "G₀W₀ from r²SCAN, without phonons or spin–orbit coupling, but for the values that name the coupling", "program": "dft", "known_error": "In our tests on 11 crystals to which it gave over 7 eV, G₀W₀ from r²SCAN missed the measured band gap by 0.45 eV on average and by up to 0.9, and was too wide in all five oxides and too narrow in three of four fluorides."}, "notes": ["For the gap with spin–orbit coupling, each band edge is moved as the coupling moves it in r²SCAN.", "Excitons absorb light below this gap: in our calculations on halides by 0.1 eV in a network with a narrow gap, as in PbI₂, and by 0.5 to 2.3 eV where the gap is wide or the complexes are separate, as in NaCl, LiF and Cs₂TiBr₆.", "The DFT code gives the quasiparticle levels, and our own scripts extrapolate them in plane waves and k-points and interpolate them onto a denser mesh of k-points.", "Coordinates of k are in the reciprocal axes of the conventional cell.", "The remaining notes are on the crystal's structure and ground state.", "A real form can lie above another if it is made at high pressure or temperature. DFT can also misrank two forms, as r²SCAN puts rutile above anatase, and hcp Co above bcc."], "caution": "Some of these results are doubtful; see the notes after them.", "values": {"band_gap_eV": 9.89, "gap_type": "direct, or nearly so", "valence_top_at": "Γ", "conduction_bottom_at": "Γ", "least_direct_gap_eV": 9.89, "numerical_error_eV": 0.11, "quasiparticle_weight_at_valence_top": 0.8, "quasiparticle_weight_at_conduction_bottom": 0.87, "gap_between_the_same_states_in_r²SCAN_eV": 6.06, "gap_between_the_same_states_with_bare_exchange_eV": 18.1, "band_gap_with_spin_orbit_eV": 9.89, "least_direct_gap_with_spin_orbit_eV": 9.89}, "structure": {"cell": {"a": 5.962, "b": 5.681, "c": 8.134, "beta": 102.74}, "sites": [["Y", "2a", 0.1563, 0, 0.1884], ["Sn", "2a", 0.3123, -0.0084, 0.7258], ["F", "2a", 0.0553, 0.2149, 0.706], ["F", "2a", 0.0384, 0.2972, 0.0192], ["F", "2a", 0.1074, 0.7143, 0.708], ["F", "2a", 0.2666, 0.9982, 0.4797], ["F", "2a", 0.3691, 0.991, 0.973], ["F", "2a", 0.4546, 0.7439, 0.2591], ["F", "2a", 0.4339, 0.2673, 0.2674]], "relaxed_in": "r²SCAN", "starting_structure": "a measured one from the Crystallography Open Database"}, "ground_state": {"method": "r²SCAN", "program": "dft", "energy_above_hull_meV_per_atom": 8, "band_gap_eV": 6.06, "band_gap_with_spin_orbit_eV": 6.06, "magnetic_order": "none"}, "notes_on_the_results": {"notes": ["Those differ slightly, which adds to the error of any difference between the runs, and can by itself fail a check.", "Other k-points, in another valley or along a flat band, lie so near an edge in energy that whether the gap is direct is too close to tell. Taken at face value, the valence band is 0.01 eV lower at the zone-boundary point k = (0.5, 0, −0.5) than at Γ.", "On 18 k-points, with the screening and the empty bands cut off at 100 eV, G₀W₀'s gap is an unconverged 9.47 eV. Extrapolating the mesh, from 12 and 18 points, changes that by −0.01 eV. Extrapolating the basis, by runs with harder PAW files and cutoffs of up to 260 eV on a coarser mesh, and by a remainder that is fitted to higher cutoffs in small cells, changes it by +0.43 eV. The numerical error is about ±0.11 eV, mostly from the basis.", "Leaving out phonons usually makes so wide a gap wider than the real one, but G₀W₀ itself can fall short here, and the two errors then partly cancel: against measured gaps with the phonons' narrowing removed, G₀W₀ from r²SCAN was 0.3 eV too narrow in MgO and 0.9 in LiF.", "Spin–orbit coupling changes r²SCAN's gap by under 0.02 eV.", "The remaining notes are on the crystal's structure and ground state.", "The crystal lies 8 meV per atom above another structure of this formula, one from the Materials Project in space group P2_1/c."]}, "run_times": {"this_property": ["G₀W₀@r²SCAN quasiparticle energies with their ground state, 2 runs (18 atoms, 684 bands, 100 eV screening cutoff): 12 s (2 k-points) and 71 s (12 k-points) on 4 vCPUs (AMD EPYC).", "G₀W₀@r²SCAN quasiparticle energies with their ground state (18 atoms, 18 k-points, 684 bands, 100 eV screening cutoff): 34 s on 16 vCPUs (AMD EPYC).", "G₀W₀@r²SCAN quasiparticle energies with their ground state, 2 runs (18 atoms, 2 k-points): 2.2 min (739 bands, 105 eV screening cutoff) and 11 min (1,375 bands, 165 eV screening cutoff) on 4 vCPUs (AMD EPYC).", "G₀W₀@r²SCAN quasiparticle energies with their ground state (18 atoms, 2 k-points, 2,640 bands, 260 eV screening cutoff): 9.3 min on 16 vCPUs (AMD EPYC).", "r²SCAN single point with band energies, 2 runs (18 atoms, 36 k-points): 12 s (bands at 1 k-point) and 13 s (bands at 10 k-points) on 4 vCPUs (AMD EPYC).", "r²SCAN+SOC single point with band energies (18 atoms, 36 k-points, with a search for the band edges over many further k-points): 18 s on 16 vCPUs (AMD EPYC).", "Together these used 3.7 vCPU-hours."]}}